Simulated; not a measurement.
{"formula": "Ag3Sc3ZrSe8", "space_group": "R-3m", "property": "orbital make-up of the electronic states", "method": {"name": "r²SCAN, with Löwdin's projections of the states", "program": "our DFT code", "known_error": "In our tests on 61 crystals, our DFT code and VASP agreed within 0.05 eV on a centre and 1 point on a share nine times in ten, but another choice of orbitals often changes a share by 10 to 60% of itself, and typically moves a centre by 0.1 eV, or by 0.3 for an early metal's d and 0.7 for a metal's p."}, "notes": ["Our DFT code projects the states on free atoms' orbitals, made orthogonal by Löwdin's method, and our own script averages over energy, so counts and shares are approximate.", "A shell's centre is the mean energy of the middle 80% of its filled states, over all its element's atoms, and its marks are the means around their 10% and 90% points. Its count includes its share of the bonds, so a formally empty shell has one too.", "The shares of the highest filled and the lowest empty state are means over any states that are degenerate with them. Those within 0.3 eV can differ, since a flatter band nearby can outweigh that state.", "The rest of the states lies in shells that aren't named, such as most elements' outer s, or in no orbital, as between the atoms. Most metals' empty p shells aren't projected on, so their neighbours' counts and shares take in part of that weight.", "The d shell of Sc is wide enough to take in part of the neighbours' states, so its weight in the filled states can be too high.", "These states are calculated without spin–orbit coupling, which would split Se 4p.", "The remaining notes are on the crystal's structure and ground state.", "r²SCAN puts Cu's and Ag's filled d levels too high, so such a compound's gap is typically 0.6 to 1.1 eV too narrow, and can close."], "structure": {"cell": {"a": 7.803, "c": 19.894}, "sites": [["Ag", "9d", 0.5, 0, 0.5], ["Sc", "9e", 0.5, 0, 0], ["Zr", "3a", 0, 0, 0], ["Se", "6c", 0, 0, 0.2563], ["Se", "18h", 0.1668, 0.8332, 0.5902]], "relaxed_in": "r²SCAN", "starting_structure": "a calculated one from the Alexandria database"}, "values": {"filled_shells": {"Ag 4d": {"electrons_per_atom": 9.9, "centre_eV": -3.27, "lower_mark_eV": -4.2, "upper_mark_eV": -1.6}, "Sc 3d": {"electrons_per_atom": 1.6, "centre_eV": null, "lower_mark_eV": null, "upper_mark_eV": -0.9}, "Zr 4d": {"electrons_per_atom": 2.6, "centre_eV": null, "lower_mark_eV": null, "upper_mark_eV": -1.6}, "Se 4p": {"electrons_per_atom": 4.8, "centre_eV": -2.68, "lower_mark_eV": -4.4, "upper_mark_eV": -0.8}}, "shares_within_0.3_eV_of_the_valence_band_top_percent": {"Se 4p": 78, "Ag 4d": 15, "Sc 3d": 3, "Zr 4d": 1, "the rest": 3}, "shares_within_0.3_eV_of_the_conduction_band_bottom_percent": {"Zr 4d": 44, "Sc 3d": 37, "Se 4p": 9, "Ag 4d": 1, "the rest": 9}, "shares_of_the_highest_filled_state_percent": {"Se 4p": 85, "Ag 4d": 13, "the rest": 1}, "shares_of_the_lowest_empty_state_percent": {"Sc 3d": 40, "Zr 4d": 39, "Se 4p": 6, "Ag 4d": 2, "the rest": 12}}, "ground_state": {"method": "r²SCAN", "program": "our DFT code", "energy_above_hull_meV_per_atom": 38, "magnetic_order": "none"}, "notes_on_the_results": {"notes": ["Part of Sc 3d lies far down, among the s bands, which pull its lower mark down to −8.6 eV, and can pull its centre too, which comes out at −2.71 eV, so neither is given as a value.", "Part of Zr 4d lies far down, among the s bands, which pull its lower mark down to −9.3 eV, and can pull its centre too, which comes out at −3.30 eV, so neither is given as a value.", "Energies are from the valence-band top, and states are counted down to −12 eV, or −17 for Sc 3d, Zr 4d and Se 4p. A shell may have gaps between its marks, so its centre is a mean and needn't be a level. Weight in a distant band can pull a mark far out, and the centre too."]}, "run_times": {"this_property": ["Our DFT code, r²SCAN single point with density of states (15 atoms, 4×4×4 k-mesh, 9×9×9 k-mesh for the density of states): 30 s on 16 vCPUs (AMD EPYC)."]}}